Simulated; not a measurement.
{"material": "amorphous Al₅₇Ca₄₃ oxide", "nominal_atomic_percent": {"Al": 24.95, "Ca": 18.82, "O": 56.24}, "how_its_cells_were_made": "The learned potential PET-MAD-S 1.6 cooled 6 melts of about 99 atoms (starting temperature 3400 to 4000 K) at 74 to 87 K/ps, with its pressure corrected to DFT's, to 45% of their starting temperature, and then to 300 K in a few ps. VASP, in r²SCAN+rVV10 without spin, then relaxed each glass's atoms and volume at 0 K. Springs kept the hot anions from pairing. So fast a quench leaves more disorder than a real glass has, and the composition may really crystallise or unmix.", "cell": "Number 6 of 6. One cell's values scatter about the glass's.", "atoms_in_the_cell": {"Al": 24, "Ca": 19, "O": 55}, "structure": {"method": "A learned potential's quench, last relaxed in r²SCAN+rVV10 by our DFT code.", "cubic_cell_side_angstrom": 10.977, "positions_angstrom": {"Al": [[7.5, 0.02, 9.31], [5.92, 2.29, 10.67], [3.48, 6.58, 0.97], [10.35, 0.43, 9.87], [8.95, 8.38, 1.84], [3.44, 2.19, 4.95], [8.75, 5.48, 3.53], [1.65, 10.6, 5.01], [10.08, 7.58, 6.03], [5.29, 6.27, 7.79], [9.76, 8.15, 8.78], [7.92, 6.38, 8.09], [3.01, 4.49, 7.46], [1.24, 5.47, 5.33], [6.44, 6.82, 2.17], [6.31, 8.0, 10.59], [9.03, 2.26, 3.89], [2.38, 10.54, 8.11], [3.56, 8.06, 9.44], [2.59, 4.07, 2.62], [9.83, 10.23, 4.04], [10.62, 3.59, 1.51], [4.46, 10.39, 5.8], [9.39, 4.65, 6.11]], "Ca": [[8.75, 2.93, 9.3], [8.05, 0.81, 1.59], [1.86, 2.58, 10.35], [6.26, 9.04, 7.72], [0.09, 5.37, 8.81], [1.28, 9.32, 0.43], [4.3, 0.1, 0.04], [1.06, 2.29, 7.09], [4.83, 4.85, 10.36], [2.16, 7.97, 6.68], [8.53, 5.47, 0.4], [0.51, 6.93, 2.76], [4.43, 1.84, 8.03], [3.88, 9.02, 2.89], [1.25, 0.97, 2.31], [7.07, 0.63, 5.42], [7.27, 7.87, 4.95], [9.84, 10.69, 7.05], [5.85, 3.2, 2.65]], "O": [[6.01, 9.66, 5.59], [3.13, 9.62, 4.95], [1.65, 5.04, 3.72], [6.94, 3.72, 10.67], [4.75, 8.9, 10.4], [6.13, 1.11, 9.4], [2.54, 5.8, 6.45], [3.08, 6.59, 10.23], [9.48, 0.83, 4.89], [10.41, 1.53, 8.45], [0.56, 10.18, 3.71], [8.89, 3.86, 4.62], [6.42, 6.67, 9.25], [1.38, 3.21, 1.64], [9.51, 9.11, 5.34], [0.03, 7.47, 7.64], [3.74, 3.05, 3.48], [7.38, 1.86, 3.55], [8.71, 4.73, 7.73], [8.55, 7.99, 7.45], [4.22, 7.64, 7.85], [10.22, 3.91, 10.77], [3.59, 4.9, 1.46], [8.74, 7.24, 3.16], [2.22, 9.16, 9.17], [4.23, 2.65, 10.34], [0.6, 7.13, 5.1], [2.91, 10.6, 1.59], [7.7, 0.05, 7.56], [0.14, 4.41, 6.28], [9.89, 2.2, 2.36], [9.18, 6.64, 9.52], [7.53, 7.71, 0.94], [1.93, 1.32, 4.77], [7.16, 5.24, 2.63], [4.62, 4.71, 8.11], [1.23, 10.38, 6.72], [9.98, 5.04, 2.29], [0.55, 0.59, 0.14], [5.72, 7.81, 3.35], [6.62, 6.47, 6.74], [5.94, 1.39, 1.17], [8.8, 9.96, 2.64], [5.29, 6.75, 0.8], [2.47, 7.65, 1.85], [4.77, 1.12, 5.43], [4.06, 10.43, 7.5], [10.2, 9.77, 9.2], [3.17, 3.06, 6.45], [8.67, 0.83, 10.37], [10.48, 8.14, 1.11], [9.09, 6.21, 5.36], [1.8, 4.0, 8.61], [2.39, 1.15, 8.71], [7.21, 9.35, 9.79]]}}, "density": {"method": "The volume that VASP's r²SCAN+rVV10 gave after the learned potential's quench.", "known_error": "It was 4% from the measured density (root mean square) in 45 oxide glasses and dense films.", "g_per_cm3": 2.87}, "thermal_conductivity": {"method": "Calculated by the harmonic theory of Allen and Feldman, in r²SCAN+rVV10 without spin, by our plane-wave PAW DFT code. That relaxed the cell's atoms again at its volume, to 0.003 eV/Å, and found its force constants by perturbation theory, at 500 eV and Γ. They were interpolated to 4×4×4 wavevectors, with the long-ranged forces of the Born charges. A mode's diffusivity sums its couplings to the others by the heat flux, and we gave that sum's delta function a Gaussian's standard deviation of 1.2 meV, which is four spacings of the lower half of the modes. The modes have Bose–Einstein statistics, and the structure is frozen at every temperature. Anharmonicity, the long free paths of sound waves, any electrons' heat and a film's interfaces are left out.", "known_error": "It usually reads low, and it failed its check on films. For about 55 bulk oxide glasses at room temperature, it gave a median 0.8 of the measured value, and 0.65 to 1.1 for eight in ten. About a quarter of those were measured as diffusivities, which we multiplied by our own heat capacities. For 19 oxide and nitride films the median was 0.8 too, but that range was 0.5 to 1.6, and it predicted the changes between one laboratory's films no better than assuming none. In–Zn and In–Ga–Zn oxides read 0.45 to 0.75, and no oxide of Hf or Zr could be checked. Other temperatures are nearly unchecked, and the cold values can be much lower still, as Si₃N₄'s was at 100 K.", "at_300_k_w_per_m_k": 1.01, "along_x_y_and_z_at_300_k_w_per_m_k": [1.01, 1.04, 0.975], "by_temperature_w_per_m_k": {"100 K": 0.495, "150 K": 0.706, "200 K": 0.846, "250 K": 0.942, "300 K": 1.01, "400 K": 1.09, "500 K": 1.14, "600 K": 1.17}}, "dielectric_response": {"method": "Perturbation theory in r²SCAN+rVV10 by our DFT code, on a shifted 2×2×2 mesh, with the ions' part from the harmonic modes at Γ. One soft mode can dominate that part in a cell.", "known_error": "These weren't themselves checked against measurements. In 356 oxide cells both constants were a median 2% above those of a method in VASP, whose static constant erred by about 25% against measured oxides. That one was 1.6 to 1.8 times too high for five of nine films with much La or Zr, and only 0.4 to 0.6 of the four highest measured constants, those of Nb₂O₅, SrTa₂O₆, LaLuO₃ and a bismuth borate.", "electronic_dielectric_constant": 2.83, "static_dielectric_constant": 9.35, "mean_born_charges_e": {"Al": 2.5, "Ca": 2.3, "O": -1.89}}, "run_times": ["r²SCAN+rVV10 relaxation, perturbation theory with a field and Allen–Feldman sums in our DFT code (98 atoms): 441 s on 16 vCPUs (AMD EPYC)."]}